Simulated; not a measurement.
{"formula": "AcZnPa2N5", "space_group": "I4/mcm", "property": "relaxed structure and formation energy", "method": {"name": "r²SCAN", "program": "dft", "known_error": "On compounds of Pa to Cm in our tests, with or without rVV10, it missed over 50 measured formation enthalpies by 0.07 to 0.08 eV per atom and 147 volumes by 2.2% on average."}, "notes": ["A learned potential took the relaxation's first steps, and DFT finished it. No distortion of lower symmetry was looked for, except any that an order of spins or orbitals brings, so the crystal may be unstable against one.", "The values with spin–orbit coupling rest on a further run, with no atom moved. All the others leave it out. With Pa to Cm we haven't tested the coupling's effect on the formation energy against measurement, and it can differ much between functionals and between programs.", "The hull is built from a list of measured and predicted phases of these elements, in the same method. Most of those were relaxed by a learned potential and then loosely by DFT, which in a few left the potential's cell as it was.", "In our tests the cohesive energies of Th to Cm missed by up to 1 eV per atom.", "A label such as N1 counts that element's sites, in the structure's order.", "Our list of phases has no other structure of this formula, so none was compared.", "Few compounds of Pa have been made, so a missing competing phase is likelier than usual.", "Actinium and protactinium have no stable isotopes, so this crystal is radioactive."], "values": {"formation_energy_eV_per_atom": -1.488, "energy_above_hull_meV_per_atom": 0, "cohesive_energy_eV_per_atom": 6.12, "band_gap_eV": 0.9, "gap_is_direct": false, "least_direct_gap_eV": 1.1, "density_g_per_cm3": 10.78, "volume_Å3_per_atom": 14.11, "magnetic_order": "none", "formation_energy_with_spin_orbit_eV_per_atom": -1.5, "band_gap_with_spin_orbit_eV": 0.84, "least_direct_gap_with_spin_orbit_eV": 1.05, "dimensions_of_bonding": 3, "is_polar": false, "nearest_neighbours_Å": {"Zn–N": 2.01, "Pa–N": 2.17, "Ac–N": 2.87}, "neighbours": {"Zn": "4 N at 2.01 Å, 4 Pa at 3.32 Å and 4 Ac at 3.32 Å [ZnN₄ tetrahedron, angles 92 to 119°]", "Ac": "10 N (2 at 2.87 and 8 at 2.88 Å), 4 Zn at 3.32 Å and 8 Pa at 3.77 Å", "Pa": "8 N (2 at 2.17, 2 at 2.45 and 4 at 2.66 Å, the nearest two 86° apart), 2 Zn at 3.32 Å, 5 Pa (1 at 3.33 and 4 at 3.46 Å) and 4 Ac at 3.77 Å", "N1": "4 Pa at 2.45 Å and 2 Ac at 2.87 Å", "N2": "1 Zn at 2.01 Å, 3 Pa (1 at 2.17 and 2 at 2.66 Å) and 2 Ac at 2.88 Å"}, "lowest_mixture_of_other_formulas": [{"formula": "AcPa3N6", "space_group": "P2_1/m", "share_of_atoms": 0.741, "formation_energy_eV_per_atom": -1.858, "structure_is_from": "Alexandria"}, {"formula": "AcZn13", "space_group": "Fm-3c", "share_of_atoms": 0.12, "formation_energy_eV_per_atom": -0.244, "structure_is_by_analogy": true}, {"formula": "AcN2", "space_group": "C2/c", "share_of_atoms": 0.086, "formation_energy_eV_per_atom": -0.937, "structure_is_from": "Alexandria"}, {"formula": "N2", "space_group": "Pa-3", "share_of_atoms": 0.054, "formation_energy_eV_per_atom": -0.016, "structure_is_from": "the Materials Project"}], "energy_above_that_mixture_meV_per_atom": -1}, "structure": {"cell": {"a": 6.65, "c": 11.49}, "sites": [["Zn", "4b", 0, 0.5, 0.25], ["Ac", "4a", 0, 0, 0.25], ["Pa", "8h", 0.1772, 0.6772, 0], ["N", "4c", 0, 0, 0], ["N", "16l", 0.154, 0.654, 0.3715]], "relaxed_in": "r²SCAN", "before_relaxation": {"source": "a calculated one from the Alexandria database", "space_group": "I4/mcm", "cell": {"a": 6.667, "c": 11.549}, "sites": [["Zn", "4b", 0, 0.5, 0.25], ["Ac", "4a", 0, 0, 0.25], ["Pa", "8h", 0.1763, 0.6763, 0], ["N", "4c", 0, 0, 0], ["N", "16l", 0.155, 0.655, 0.3718]]}}, "notes_on_the_results": {"notes": ["Through its 4 N, Zn shares edges with 4 Ac and 4 Pa, and corners with 4 Pa. Through its 10 N, Ac shares faces with 8 Pa, edges with 4 Zn and 4 Ac, and corners with 2 Ac and 8 Pa. Through its 8 N, Pa shares faces with 4 Ac and 5 Pa, edges with 2 Zn, and corners with 2 Zn, 4 Ac and 2 Pa.", "The formation energy is relative to hcp Zn, fcc Ac, tetragonal Pa and N₂ molecules.", "No moments survive from a start with parallel spins.", "The band gap is indirect, from Γ to the zone-boundary point k = (0, 0, 1). The least direct gap lies at Γ. Here k is in the reciprocal axes of the conventional cell.", "At its size, the gap in r²SCAN is typically 20 to 40% too narrow, by our tests, and can be under half the real one."]}, "run_times": {"relaxation_and_ground_state": ["The learned potential PET-MAD, first guess at the structure, which DFT may not use (18 atoms): 9 s on 4 vCPUs (Intel Xeon).", "r²SCAN single point, 4 runs (18 atoms): from 30 s (75 k-points) to 57 s (6×6×6 k-mesh) on 4 vCPUs (Intel Xeon), summing to 3.1 min.", "r²SCAN relaxation (18 atoms, 75 k-points, 6 steps): 25 s on 16 vCPUs (Intel Xeon).", "r²SCAN single point with band energies (18 atoms, 5×5×5 k-mesh, bands at 61 k-points): 21 s on 16 vCPUs (Intel Xeon).", "r²SCAN single point with band energies (18 atoms, 5×5×5 k-mesh, bands at 6 k-points): 30 s on 4 vCPUs (Intel Xeon).", "r²SCAN+SOC single point with band energies (18 atoms, 75 k-points, bands at 9 k-points): 1.9 min on 16 vCPUs (Intel Xeon).", "Together these used 57 vCPU-minutes."]}}